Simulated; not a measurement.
{"material": "Hf0.5Zr0.5O2 with Ba on 3.12% of the cation sites and compensating vacancies on 1.56% of the O sites, stress-free", "wanted": "its permittivity, stiffness and piezoelectric constants", "series": ["Hf0.5Zr0.5O2 with 1 X on cation sites and 1 anion vacancy, in a cell of 32 formula units, stress-free: the element X changes", "Fluorite oxides with 1 Ba on cation sites and 1 anion vacancy, in a cell of 32 formula units, stress-free: the host changes", "Hf0.5Zr0.5O2 with n Ba on cation sites and n anion vacancies, in a cell of 32 formula units, stress-free: the number n changes"], "method": "Plane-wave PAW DFT in our DFT code, at 0 K, in a neutral periodic cell of 32 formula units, Zr16Hf15BaO63, with a smooth cutoff centred at 570 eV (510 in HSE06). Structures were searched with the learned potential PET-MAD, and relaxed on the forces of r²SCAN+rVV10. The cations are in one fixed quasi-random arrangement. Vacancies and guest anions are on the lowest sites that a search of each stress-free phase found. The search for the tetragonal phase leans against forms in which Hf and Zr lose their eighth bond, so such a form can lie lower. The cell's edges are relaxed and its angles held, but for the monoclinic one. Values in r²SCAN, PBEsol, LDA and HSE06 are each relaxed again in that functional, on its own lattice. Gaps are between the last filled and the first empty level on four k-points that include Γ, after a search for lower electronic states. Optical permittivities and Born charges are by perturbation theory, on k-points that our DFT code refines. The ions' harmonic response, the stiffness and the Berry phases are by finite differences on the k-point (¼, ¼, ¼), and in HSE06 on those four points.", "definitions": "Permittivities are relative and at fixed strain, stiffnesses are at fixed field, and piezoelectric constants are the proper ones. All are those of one domain, with no part from moving walls, hopping defects or a change of phase. Axes 1, 2 and 3 are x, y and z, which lie along or near each cell's a, b and c. In the polar phase a is the long axis, and c points along the polarisation as counted from the fluorite structure. The tetragonal phase has a cell like the fluorite's, and its fourfold axis is that of its largest shift, which is usually a. d33f is along c, with the plane across it clamped. A mean is a third of the trace. The effective polar frequency is that at which one vibration with all the Born charges' strength would give the ions' part of the permittivity. The shifts are means along axis 3, for a field or a strain along it, and linearity is tested only there. Coordinations are Hoppe's effective ones.", "known_errors": ["Mean errors of r²SCAN+rVV10 against measurements at room temperature, with marks that were set beforehand: monoclinic and polar fluorites' static permittivity, 17% on 4 values (mark 25%); bulk yttria-stabilised zirconia's static permittivity, 21% on 4 values (mark 20%) and 44% on 1 change with doping, which misses; doped tetragonal and cubic films' static permittivity, 41% on 6 values (mark 25%), which misses; yttria-stabilised zirconia's optical permittivity, 9% on 1 value (mark 10%).", "For HfO2 and its alloys alone, the sizes were off by these amounts: static permittivity −31 to +145% (8 values).", "For ZrO2 and its alloys alone, the sizes were off by these amounts: static permittivity −11 to +27% (6 values); optical permittivity +9% (1 value).", "Laboratories differ by up to about half on these permittivities. Stiffnesses, piezoelectric constants, strained films and uncompensated vacancies weren't checked against measurements.", "Against denser k-meshes, in one or two doped cells, the semilocal permittivities, stiffnesses and e33 moved by 0.2% at most, and the shears' e by under 2%, but the one k-point splits tetragonal HfO2's two equal principal values by up to 6%.", "In 16 polar cells VASP, along our DFT code's patterns of shifts, differed on average by 2.9% in the ions' part of ε33, 3.7% in e33 and 0.6% in C33.", "In 3 doped hafnias, the standard deviation between two or three quasi-random arrangements was 0 to 2% in the monoclinic phase's mean static permittivity, 1 to 5% in the polar one's, 18 to 39% in the tetragonal one's and 7 to 43% in e33.", "In 5 doped zirconias, the standard deviation between two or three quasi-random arrangements was 0 to 1% in the monoclinic phase's mean static permittivity, 1 to 10% in the polar one's, 2 to 7% in the tetragonal one's and 3 to 32% in e33."], "doubts": ["Some of these results are doubtful; see the notes after them."], "phases": {"polar orthorhombic (Pca2₁)": {"mean_static_permittivity": {"r²SCAN+rVV10": 23.3, "r²SCAN": 24.1, "PBEsol": 24.7, "LDA": 23.2, "HSE06": 23.3}, "static_permittivity_11_22_33": {"r²SCAN+rVV10": [20.6, 24.4, 25.0], "r²SCAN": [21.1, 25.4, 25.8], "PBEsol": [21.8, 26.3, 25.8], "LDA": [20.6, 24.6, 24.3], "HSE06": [20.4, 24.4, 24.9]}, "mean_optical_permittivity": {"r²SCAN+rVV10": 4.88, "r²SCAN": 4.85, "PBEsol": 5.31, "LDA": 5.31, "HSE06": 4.53}, "e33_C_per_m2": {"r²SCAN+rVV10": -1.51, "r²SCAN": -1.35, "PBEsol": -1.43, "LDA": -1.65, "HSE06": -1.32}, "e31_C_per_m2": {"r²SCAN+rVV10": -1.59, "r²SCAN": -1.88, "PBEsol": -1.52, "LDA": -1.2, "HSE06": -1.95}, "e32_C_per_m2": {"r²SCAN+rVV10": -1.8, "r²SCAN": -1.8, "PBEsol": -1.72, "LDA": -1.7, "HSE06": -1.73}, "e15_C_per_m2": {"r²SCAN+rVV10": -0.25, "r²SCAN": -0.32, "PBEsol": -0.25, "LDA": -0.17, "HSE06": -0.35}, "e24_C_per_m2": {"r²SCAN+rVV10": 0.6, "r²SCAN": 0.59, "PBEsol": 0.64, "LDA": 0.66, "HSE06": 0.5}, "d33_pm_per_V": {"r²SCAN+rVV10": -2.4, "r²SCAN": -1.7, "PBEsol": -2.3, "LDA": -3.2, "HSE06": -1.5}, "d31_pm_per_V": {"r²SCAN+rVV10": -2.4, "r²SCAN": -3.8, "PBEsol": -2.3, "LDA": -0.8, "HSE06": -4.3}, "d32_pm_per_V": {"r²SCAN+rVV10": -3.3, "r²SCAN": -3.1, "PBEsol": -3.3, "LDA": -3.3, "HSE06": -2.7}, "d15_pm_per_V": {"r²SCAN+rVV10": -2.9, "r²SCAN": -4.0, "PBEsol": -3.1, "LDA": -1.9, "HSE06": -4.4}, "d24_pm_per_V": {"r²SCAN+rVV10": 6.8, "r²SCAN": 6.8, "PBEsol": 7.7, "LDA": 7.5, "HSE06": 5.6}, "d33f_pm_per_V": {"r²SCAN+rVV10": -4.17, "r²SCAN": -3.69, "PBEsol": -4.08, "LDA": -4.59, "HSE06": -3.5}, "C11_C22_C33_GPa": {"r²SCAN+rVV10": [371, 364, 366], "r²SCAN": [348, 364, 369], "PBEsol": [357, 351, 353], "LDA": [393, 366, 363], "HSE06": [343, 376, 380]}, "C23_C13_C12_GPa": {"r²SCAN+rVV10": [119, 109, 139], "r²SCAN": [119, 101, 129], "PBEsol": [117, 109, 137], "LDA": [123, 125, 155], "HSE06": [121, 98, 127]}, "C44_C55_C66_GPa": {"r²SCAN+rVV10": [90, 87, 120], "r²SCAN": [88, 81, 115], "PBEsol": [83, 81, 113], "LDA": [88, 90, 122], "HSE06": [90, 79, 115]}, "Hill_bulk_and_shear_moduli_GPa": {"r²SCAN+rVV10": [204, 107], "r²SCAN": [197, 104], "PBEsol": [198, 100], "LDA": [213, 107], "HSE06": [198, 105]}, "gap_eV": {"r²SCAN+rVV10": 4.32, "r²SCAN": 4.33, "PBEsol": 3.79, "LDA": 3.79, "HSE06": 5.42}, "lattice_constants_A": {"r²SCAN+rVV10": [5.272, 5.043, 5.091], "r²SCAN": [5.288, 5.054, 5.107], "PBEsol": [5.262, 5.037, 5.084], "LDA": [5.217, 4.999, 5.041], "HSE06": [5.278, 5.051, 5.101]}, "what_explains_them_in_r²SCAN+rVV10": {"volume_per_cation_site_A3": 33.83, "density_g_per_cm3": 8.102, "by_element": {"Ba": {"coordination": 7.0, "bond_A": 2.596, "bader_charge_e": 1.53, "mean_born_charge_e": 2.86, "shift_against_O_pm_per_MV_per_cm": 0.54, "shift_against_O_pm_per_percent_of_strain": -1.77}, "Hf": {"coordination": 6.7, "bond_A": 2.129, "bader_charge_e": 2.73, "mean_born_charge_e": 5.24, "shift_against_O_pm_per_MV_per_cm": 0.82, "shift_against_O_pm_per_percent_of_strain": -1.07}, "Zr": {"coordination": 6.6, "bond_A": 2.144, "bader_charge_e": 2.68, "mean_born_charge_e": 5.3, "shift_against_O_pm_per_MV_per_cm": 0.86, "shift_against_O_pm_per_percent_of_strain": -1.15}, "O": {"coordination": 3.3, "bond_A": 2.136, "bader_charge_e": -1.35, "mean_born_charge_e": -2.64}}, "largest_shear_stress_that_the_held_shape_leaves_GPa": 0.4, "anions'_mean_polar_shift_A": 0.29, "vacancies'_and_guest_anions'_sites": [{"what": "anion vacancy", "bonded_sites": ["Ba", "Hf", "Zr"], "nearest_dopant_A": 2.0}], "effective_polar_frequency_per_cm": 302, "ions'_part_of_the_permittivity_33": {"linear": 20.2, "between fields of ±1 MV/cm": 20.2}, "with_the_ions_clamped": {"e33_C_per_m2": 0.6, "C33_GPa": 422}, "ions'_part_of_e33_C_per_m2": {"linear": -2.11, "between strains of ±0.5%": -2.11}}}, "tetragonal (P4₂/nmc)": {"mean_static_permittivity": {"r²SCAN+rVV10": 31.7, "r²SCAN": 33.1, "PBEsol": 33.4, "LDA": 30.1, "HSE06": 31.3}, "static_permittivity's_principal_values": {"r²SCAN+rVV10": [25.6, 31.9, 37.6], "r²SCAN": [25.6, 34.2, 39.4], "PBEsol": [26.9, 32.9, 40.3], "LDA": [25.8, 31.8, 32.5], "HSE06": [24.0, 32.1, 37.8]}, "mean_optical_permittivity": {"r²SCAN+rVV10": 4.91, "r²SCAN": 4.88, "PBEsol": 5.35, "LDA": 5.36, "HSE06": 4.56}, "Hill_bulk_and_shear_moduli_GPa": {"r²SCAN+rVV10": [208, 77]}, "gap_eV": {"r²SCAN+rVV10": 4.44, "r²SCAN": 4.49, "PBEsol": 3.93, "LDA": 3.91, "HSE06": 5.67}, "lattice_constants_A": {"r²SCAN+rVV10": [5.112, 5.11, 5.152], "r²SCAN": [5.124, 5.121, 5.176], "PBEsol": [5.103, 5.103, 5.142], "LDA": [5.063, 5.061, 5.09], "HSE06": [5.112, 5.111, 5.175]}, "share_of_Hf_and_Zr_with_eight_bonds_of_those_that_vacancies_allow": {"r²SCAN+rVV10": 0.48, "r²SCAN": 0.44, "PBEsol": 0.44, "LDA": 0.55, "HSE06": 0.44}, "what_explains_them_in_r²SCAN+rVV10": {"volume_per_cation_site_A3": 33.64, "density_g_per_cm3": 8.147, "by_element": {"Ba": {"coordination": 8.3, "bond_A": 2.622, "bader_charge_e": 1.54, "mean_born_charge_e": 2.8, "shift_against_O_pm_per_MV_per_cm": 0.55}, "Hf": {"coordination": 6.7, "bond_A": 2.134, "bader_charge_e": 2.73, "mean_born_charge_e": 5.25, "shift_against_O_pm_per_MV_per_cm": 0.76}, "Zr": {"coordination": 6.8, "bond_A": 2.158, "bader_charge_e": 2.7, "mean_born_charge_e": 5.39, "shift_against_O_pm_per_MV_per_cm": 0.82}, "O": {"coordination": 3.4, "bond_A": 2.149, "bader_charge_e": -1.36, "mean_born_charge_e": -2.66}}, "largest_shear_stress_that_the_held_shape_leaves_GPa": 1.1, "anions'_mean_tetragonal_shift_along_a_b_c_A": [0.11, 0.01, 0.2], "vacancies'_and_guest_anions'_sites": [{"what": "anion vacancy", "bonded_sites": ["Ba", "Hf", "Hf", "Hf"], "nearest_dopant_A": 2.1}], "effective_polar_frequency_per_cm": 251, "ions'_part_of_the_permittivity_33": {"linear": 20.7, "between fields of ±1 MV/cm": 20.8}}}, "monoclinic (P2₁/c)": {"mean_static_permittivity": {"r²SCAN+rVV10": 18.9, "r²SCAN": 19.3, "PBEsol": 19.8, "LDA": 18.8, "HSE06": 18.6}, "static_permittivity's_principal_values": {"r²SCAN+rVV10": [15.6, 20.1, 20.9], "r²SCAN": [16.0, 20.6, 21.3], "PBEsol": [16.4, 21.1, 22.1], "LDA": [15.4, 19.9, 20.9], "HSE06": [15.8, 19.6, 20.4]}, "mean_optical_permittivity": {"r²SCAN+rVV10": 4.73, "r²SCAN": 4.69, "PBEsol": 5.12, "LDA": 5.13, "HSE06": 4.37}, "Hill_bulk_and_shear_moduli_GPa": {"r²SCAN+rVV10": [169, 94]}, "gap_eV": {"r²SCAN+rVV10": 4.28, "r²SCAN": 4.27, "PBEsol": 3.72, "LDA": 3.71, "HSE06": 5.4}, "lattice_constants_A": {"r²SCAN+rVV10": [5.281, 5.108, 5.235], "r²SCAN": [5.317, 5.135, 5.233], "PBEsol": [5.29, 5.114, 5.221], "LDA": [5.233, 5.066, 5.187], "HSE06": [5.321, 5.143, 5.215]}, "what_explains_them_in_r²SCAN+rVV10": {"angles_deg": [90.0, 90.0, 98.9], "volume_per_cation_site_A3": 34.88, "density_g_per_cm3": 7.858, "by_element": {"Ba": {"coordination": 5.8, "bond_A": 2.547, "bader_charge_e": 1.54, "mean_born_charge_e": 2.88, "shift_against_O_pm_per_MV_per_cm": 0.62}, "Hf": {"coordination": 6.6, "bond_A": 2.125, "bader_charge_e": 2.72, "mean_born_charge_e": 5.18, "shift_against_O_pm_per_MV_per_cm": 0.55}, "Zr": {"coordination": 6.6, "bond_A": 2.14, "bader_charge_e": 2.68, "mean_born_charge_e": 5.24, "shift_against_O_pm_per_MV_per_cm": 0.57}, "O": {"coordination": 3.4, "bond_A": 2.134, "bader_charge_e": -1.35, "mean_born_charge_e": -2.61}}, "largest_shear_stress_that_the_held_shape_leaves_GPa": 0.3, "vacancies'_and_guest_anions'_sites": [{"what": "anion vacancy", "bonded_sites": ["Ba", "Hf", "Zr"], "nearest_dopant_A": 2.1}], "effective_polar_frequency_per_cm": 340, "ions'_part_of_the_permittivity_33": {"linear": 15.3, "between fields of ±1 MV/cm": 15.3}}}}, "changes": {"from": "Hf0.5Zr0.5O2, stress-free", "the polar phase's mean static permittivity": {"r²SCAN+rVV10": 0.4, "r²SCAN": 0.5, "PBEsol": 0.5, "LDA": 0.5, "HSE06": 0.6, "methods_agree_on_the_sign": "yes"}, "the polar phase's e33, in C/m²": {"r²SCAN+rVV10": 0.01, "r²SCAN": 0.02, "PBEsol": 0.01, "LDA": -0.04, "HSE06": 0.03, "methods_agree_on_the_sign": "no"}, "the polar phase's d33 with its plane clamped, in pm/V": {"r²SCAN+rVV10": -0.29, "r²SCAN": -0.21, "PBEsol": -0.26, "LDA": -0.43, "HSE06": -0.18, "methods_agree_on_the_sign": "yes"}, "the tetragonal phase's mean static permittivity": {"r²SCAN+rVV10": -28.5, "r²SCAN": -44.2, "PBEsol": -30.0, "LDA": -16.1, "HSE06": -31.6, "methods_agree_on_the_sign": "yes"}, "the monoclinic phase's mean static permittivity": {"r²SCAN+rVV10": 0.4, "r²SCAN": 0.5, "PBEsol": 0.4, "LDA": 0.3, "HSE06": 0.5, "methods_agree_on_the_sign": "yes"}}, "r²SCAN+rVV10_structure_of_the_polar_phase": {"cell_A": [[10.544, 0.0, 0.0], [0.0, 10.085, 0.0], [0.0, 0.0, 10.181]], "fractional_positions": {"Ba": "0.0081 0.0326 0.0113", "Hf": "0.9802 0.9887 0.5013; 0.0142 0.7563 0.2501; 0.9810 0.4958 0.5020; 0.0155 0.2609 0.7390; 0.7327 0.7578 0.5008; 0.7279 0.2554 0.4979; 0.5178 0.7565 0.7505; 0.5152 0.7570 0.2497; 0.4881 0.4941 0.9983; 0.4823 0.4913 0.4975; 0.5169 0.2573 0.7469; 0.2644 0.9849 0.2542; 0.2353 0.7538 0.9992; 0.2298 0.7578 0.5011; 0.2533 0.2631 0.9868", "Zr": "0.0127 0.7599 0.7548; 0.9845 0.4826 0.9984; 0.0097 0.2653 0.2708; 0.7668 0.9887 0.7479; 0.7627 0.9869 0.2515; 0.7396 0.7605 0.0020; 0.7649 0.4889 0.7508; 0.7633 0.4921 0.2484; 0.7273 0.2561 0.9996; 0.4837 0.9871 0.9994; 0.4816 0.9871 0.5014; 0.5120 0.2566 0.2498; 0.2639 0.9847 0.7532; 0.2657 0.4939 0.7451; 0.2631 0.4920 0.2459; 0.2357 0.2548 0.4966", "O": "0.8642 0.8525 0.8709; 0.8807 0.8514 0.6231; 0.8670 0.8528 0.3790; 0.8750 0.8396 0.1335; 0.9338 0.5837 0.8205; 0.8155 0.5897 0.5696; 0.9321 0.5864 0.3212; 0.8150 0.5799 0.0651; 0.8684 0.3446 0.8739; 0.8814 0.3556 0.6222; 0.8622 0.3553 0.3783; 0.8874 0.3443 0.1262; 0.9300 0.0907 0.7769; 0.8084 0.0828 0.5501; 0.9362 0.0845 0.3073; 0.7906 0.0912 0.0759; 0.6149 0.8923 0.8765; 0.6309 0.8908 0.6250; 0.6136 0.8899 0.3760; 0.6295 0.8922 0.1267; 0.6825 0.6575 0.8179; 0.5654 0.6571 0.5690; 0.6821 0.6579 0.3207; 0.5676 0.6577 0.0726; 0.6151 0.3942 0.8728; 0.6320 0.3917 0.6238; 0.6130 0.3931 0.3749; 0.6321 0.3924 0.1246; 0.6780 0.1574 0.8177; 0.5626 0.1572 0.5701; 0.6781 0.1592 0.3196; 0.5491 0.1624 0.0660; 0.3701 0.8504 0.8765; 0.3806 0.8519 0.6271; 0.3648 0.8501 0.3765; 0.3858 0.8558 0.1260; 0.4339 0.5906 0.8202; 0.3169 0.5900 0.5675; 0.4311 0.5869 0.3163; 0.3171 0.5845 0.0669; 0.3726 0.3577 0.8671; 0.3850 0.3534 0.6195; 0.3625 0.3552 0.3691; 0.3857 0.3570 0.1187; 0.4251 0.0938 0.8233; 0.3125 0.0867 0.5702; 0.4291 0.0869 0.3200; 0.2902 0.0859 0.0696; 0.1282 0.8808 0.8715; 0.1284 0.8957 0.6243; 0.1141 0.8928 0.3778; 0.1457 0.8693 0.1374; 0.1807 0.6514 0.8235; 0.0669 0.6579 0.5737; 0.1823 0.6552 0.3268; 0.0720 0.6401 0.0799; 0.1216 0.3894 0.8744; 0.1339 0.3925 0.6223; 0.1151 0.3994 0.3761; 0.1314 0.3518 0.1209; 0.1736 0.1535 0.8274; 0.0618 0.1656 0.5543; 0.1788 0.1560 0.3150"}}, "notes_on_the_results": {"doubts": ["In every method the tetragonal cell has distorted with the cell's own period, and only 44 to 55% of the Hf and Zr that could have eight bonds keep them. That can halve its permittivity."]}, "run_times": ["one phase's search with PET-MAD, and its r²SCAN+rVV10 relaxations in our DFT code, 3 runs (95 atoms): 437 to 1,236 s each on 4 vCPUs (AMD EPYC).", "one phase's search with PET-MAD, and its r²SCAN+rVV10 relaxations in our DFT code, 3 runs (95 atoms): 582 to 2,456 s each on 8 vCPUs (AMD EPYC).", "r²SCAN+rVV10 relaxations and responses to fields and strains, for 3 phases, in our DFT code (95 atoms): 2,657 s on 16 vCPUs (AMD EPYC).", "the phases relaxed again in r²SCAN, in our DFT code, with steps from PET-MAD (95 atoms): 208 s on 4 vCPUs (AMD EPYC).", "r²SCAN relaxations and responses to fields and strains, for 3 phases, in our DFT code (95 atoms): 2,459 s on 8 vCPUs (AMD EPYC).", "the phases relaxed again in PBEsol, in our DFT code, with steps from PET-MAD (95 atoms): 210 s on 4 vCPUs (AMD EPYC).", "PBEsol relaxations and responses to fields and strains, for 3 phases, in our DFT code (95 atoms): 1,947 s on 8 vCPUs (AMD EPYC).", "the phases relaxed again in LDA, in our DFT code, with steps from PET-MAD (95 atoms): 211 s on 4 vCPUs (AMD EPYC).", "LDA relaxations and responses to fields and strains, for 3 phases, in our DFT code (95 atoms): 1,690 s on 8 vCPUs (AMD EPYC).", "HSE06 relaxations and responses to fields and strains, for 3 phases, in our DFT code (95 atoms): 461 s on one H200."]}